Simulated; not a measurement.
{"formula": "La2Si2O7", "space_group": "P2_1/c", "property": "Bader charges", "method": {"name": "r²SCAN, with Bader's analysis of the density", "program": "our DFT code", "known_error": "In our tests on over 100 crystals, our DFT code's and VASP's mean charges of an element differed by 0.01 e in the median, and by about 0.3 e at most, in perchlorates, where our DFT code's match a calculation with all the electrons."}, "notes": ["Sites are numbered by element in the order of the structure's list, and are given only where an element's atoms differ by 0.05 e or more.", "A Bader charge is not an oxidation state: in a salt it's usually smaller, and in an alloy it also counts how the atoms share the space.", "Our own script averages the atoms' charges, and gives any maximum of the density on a bond between two like atoms of a non-metal or metalloid to those atoms.", "The remaining notes are on the crystal's structure and ground state.", "A crystal with this formula and space group has been made, but this one began from another, predicted structure, and needn't have the same arrangement of atoms.", "The gap in r²SCAN is typically 20 to 30% too narrow, by our tests."], "caution": "The crystal's structure or ground state is in some doubt; see the notes after the results.", "structure": {"cell": {"a": 4.713, "b": 11.574, "c": 5.885, "beta": 95.57}, "sites": [["La", "4e", 0.3769, 0.1478, 0.5942], ["Si", "4e", 0.1382, 0.6086, 0.3656], ["O", "2a", 0, 0, 0], ["O", "4e", 0.1194, 0.1938, 0.2323], ["O", "4e", 0.2839, 0.5556, 0.1463], ["O", "4e", 0.3681, 0.6773, 0.5384]], "relaxed_in": "r²SCAN", "starting_structure": "a calculated one from the Open Quantum Materials Database"}, "values": {"mean_charges_e": {"La": 2.25, "Si": 3.32, "O": -1.59}, "charges_of_unlike_sites_e": {"O1": -1.71, "O2": -1.56, "O3": -1.58, "O4": -1.57}, "mean_basin_volumes_Å3": {"La": 19.4, "Si": 2.8, "O": 16.5}}, "ground_state": {"method": "r²SCAN", "program": "our DFT code", "energy_above_hull_meV_per_atom": 57, "magnetic_order": "none"}, "notes_on_the_results": {"notes": ["The remaining notes are on the crystal's structure and ground state.", "The crystal lies 57 meV per atom above another structure of this formula, in space group P4_1."]}, "run_times": {"this_property": ["Our DFT code, r²SCAN single point with Bader charges (22 atoms, 120 k-points): 10 s on 16 vCPUs (AMD EPYC)."]}}